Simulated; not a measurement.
{"material": "monolayer GaS on IrO₂(110)", "family": "contacts to monolayer semiconductors", "design": {"channel": "GaS", "contact": "IrO2", "face": null}, "system": "monolayer GaS on IrO₂(110)", "channel": "GaS", "contact": "IrO₂", "contact_structure": "rutile", "contact_face": "(110)", "method": "One unstrained sheet on a slab of the contact, relaxed in r²SCAN+rVV10 by our DFT code, with 0.1 eV of Gaussian smearing, from a structure that the learned potential PET-MAD had chosen and relaxed. The free sheet's HSE06 band edges, with spin–orbit shifts from r²SCAN in VASP, are placed by the electrostatic potential at the sheet's innermost atoms. The values are the cells' weighted mean.", "check_against_measurements": {"summary": "Against published spectra of 18 monolayers on clean conductors (such as those of Bruix et al.), hole barriers were 0.20 eV off (root mean square, and 0.64 at worst), and the change from one channel to another 0.13 eV off, while three monolayer transistors' electron barriers (Xing et al. and Liu et al.) were 0.16 to 0.63 eV under the calculated ones. The change from one contact to another is much less sure: in those spectra it was 0.23 eV off, no better than predicting no change (0.20), and in devices, mostly of thicker flakes that were calculated as one sheet, it was 0.34 eV off against 0.42, a gain that rests on one laboratory's series, with only 5 of 14 large calculated changes measured at half their size or more. One more measured contact gave no result, as its relaxation didn't settle. A later comparison, with one spectrum each of MoSSe, WSSe, PtTe₂, phosphorene, arsenene and PbI₂ (such as that of Sakano et al.), was worse: their hole barriers were 0.38 eV off (0.73 for phosphorene), and a change of channel 0.41 eV, against 0.73 for predicting none. Beyond those, only the dichalcogenides of Mo and W, PtSe₂, InSe and GaSe were compared. The other properties, the metallic compounds and most of the other contacts weren't.", "properties": {"electron barrier": {"bar": "missed, with an error of 0.23 eV in a change of contact in spectra, against 0.20 for predicting no change, though it met the bar in devices and, over all the spectra, for a change of channel", "least_change_taken_as_resolved": "0.45 eV"}, "hole barrier": {"bar": "missed, with an error of 0.23 eV in a change of contact in spectra, against 0.20 for predicting no change, though it met the bar in devices and, over all the spectra, for a change of channel", "least_change_taken_as_resolved": "0.45 eV"}}, "failed": {"a barrier's change between two contacts, against spectra": "an error in a change of 0.23 eV, against a bar of 0.40 and 0.20 for predicting no change, though it beat that against devices"}}, "limits": "This is an ideal, clean and static contact to an undoped sheet, unlike a metal that is evaporated straight onto one. The free sheet's edges are moved rigidly, which leaves out the contact's screening of the gap and the mixing of their states. Barriers read from transistors can be far lower. Only pure Fe, Co and Ni have spin, and no charge density wave is looked for, though a contact's free top layer can relax into one. The sheet can shift one thin slab's work function by up to about 0.3 eV.", "definitions": "The electron barrier is the sheet's conduction edge less the Fermi level, and the hole barrier the Fermi level less its valence edge. The spacing is between the two facing planes of atoms. The work of separation parts the two without letting either relax.", "free_sheet": {"structure": "GaSe type", "lattice_A": [3.576, 3.576], "ionisation_energy_eV": 6.808, "electron_affinity_eV": 3.534}, "values": {"electron_barrier_eV": 2.101, "hole_barrier_eV": 1.173, "work_function_of_slab_underside_eV": 5.98, "vacuum_level_change_on_adding_sheet_eV": -0.351, "rigid_work_of_separation_J_per_m2": 0.403, "spacing_between_outer_planes_A": 2.292}, "cells": [{"contact_thickness": "9 planes", "contact_strains": [-0.0105, -0.0199], "area_A2": 77.52, "weight": 0.5, "values": {"electron_barrier_eV": 2.105, "hole_barrier_eV": 1.169, "work_function_of_slab_underside_eV": 5.988, "vacuum_level_change_on_adding_sheet_eV": -0.356, "rigid_work_of_separation_J_per_m2": 0.4, "spacing_between_outer_planes_A": 2.293}, "largest_force_eV_per_A": 0.02, "structure_from_learned_potential": {"cell_A": [[0.0, 6.194, 0.0], [-12.516, -3.097, 0.0], [0.0, 0.0, 29.787]], "symbols": ["Ga", "Ga", "S", "S", "Ga", "Ga", "S", "S", "Ga", "Ga", "S", "S", "Ga", "Ga", "S", "S", "Ga", "Ga", "S", "S", "Ga", "Ga", "S", "S", "Ga", "Ga", "S", "S", "O", "O", "O", "O", "O", "O", "O", "O", "O", "O", "O", "O", "Ir", "Ir", "Ir", "Ir", "Ir", "Ir", "Ir", "Ir", "O", "O", "O", "O", "O", "O", "O", "O", "O", "O", "O", "O", "O", "O", "O", "O", "Ir", "Ir", "Ir", "Ir", "Ir", "Ir", "Ir", "Ir", "O", "O", "O", "O", "O", "O", "O", "O", "O", "O", "O", "O", "O", "O", "O", "O", "Ir", "Ir", "Ir", "Ir", "Ir", "Ir", "Ir", "Ir", "O", "O", "O", "O"], "positions_A": [[-17.461, 2.592, 21.664], [-17.473, 2.596, 19.216], [-17.47, 4.656, 22.752], [-17.464, 4.653, 18.145], [-13.918, 2.592, 21.668], [-13.911, 2.596, 19.219], [-13.909, 4.657, 22.754], [-13.918, 4.653, 18.145], [-15.689, 5.702, 21.673], [-15.692, 5.689, 19.221], [-15.69, 7.755, 22.769], [-15.691, 7.751, 18.102], [-10.306, 2.604, 21.696], [-10.314, 2.595, 19.252], [-10.328, 4.661, 22.787], [-10.321, 4.648, 18.147], [-12.11, 5.666, 21.668], [-12.123, 5.672, 19.222], [-12.116, 7.752, 22.73], [-12.1, 7.749, 18.227], [-6.751, 2.57, 21.667], [-6.743, 2.574, 19.219], [-6.746, 4.655, 22.728], [-6.77, 4.652, 18.221], [-8.554, 5.701, 21.694], [-8.552, 5.69, 19.252], [-8.533, 7.758, 22.786], [-8.55, 7.744, 18.144], [-0.019, 0.007, 15.78], [-6.263, 0.007, 15.78], [-0.005, 3.09, 15.779], [-6.278, 3.09, 15.779], [-1.933, 4.645, 14.633], [-8.194, -1.546, 14.646], [-1.934, 1.549, 14.644], [-8.19, 1.549, 14.626], [-10.59, 1.551, 14.658], [-4.335, 4.644, 14.644], [-10.592, -1.548, 14.637], [-4.333, 1.549, 14.658], [-3.135, 0.0, 14.543], [-9.394, 0.002, 14.538], [-3.135, 3.098, 14.546], [-9.392, 3.099, 14.538], [-0.004, 4.645, 14.599], [-6.263, -1.548, 14.598], [-0.006, 1.549, 14.595], [-6.262, 1.548, 14.596], [0.0, 0.0, 13.324], [-6.258, 0.0, 13.324], [0.0, 3.097, 13.324], [-6.258, 3.097, 13.324], [-9.387, 3.097, 12.612], [-3.129, 0.0, 12.612], [-9.387, 0.0, 12.612], [-3.129, 3.097, 12.612], [-11.319, 1.548, 11.37], [-5.061, 4.645, 11.37], [-11.319, -1.548, 11.37], [-5.061, 1.548, 11.37], [-7.454, 1.548, 11.37], [-1.197, 4.645, 11.37], [-7.454, -1.548, 11.37], [-1.197, 1.548, 11.37], [0.0, 0.0, 11.372], [-6.258, 0.0, 11.372], [0.0, 3.097, 11.372], [-6.258, 3.097, 11.372], [-9.387, 1.548, 11.372], [-3.129, 4.645, 11.372], [-9.387, -1.548, 11.372], [-3.129, 1.548, 11.372], [-9.387, 3.097, 10.119], [-3.129, 0.0, 10.119], [-9.387, 0.0, 10.119], [-3.129, 3.097, 10.119], [-6.258, 3.097, 9.434], [-12.516, 3.097, 9.434], [-6.258, 0.0, 9.434], [-12.516, 0.0, 9.434], [-8.19, 1.548, 8.079], [-1.932, 4.645, 8.079], [-8.19, -1.548, 8.079], [-1.932, 1.548, 8.079], [-4.326, 1.548, 8.079], [-10.584, 1.548, 8.079], [-4.326, 4.645, 8.079], [-10.584, -1.548, 8.079], [-9.387, 3.097, 8.173], [-3.129, 0.0, 8.173], [-9.387, 0.0, 8.173], [-3.129, 3.097, 8.173], [-6.258, 1.548, 8.173], [-12.516, 1.548, 8.173], [-6.258, 4.645, 8.173], [-12.516, -1.548, 8.173], [-6.258, 3.097, 7.0], [-12.516, 3.097, 7.0], [-6.258, 0.0, 7.0], [-12.516, 0.0, 7.0]]}, "structure_after_dft": {"cell_A": [[0.0, 6.194, 0.0], [-12.516, -3.097, 0.0], [0.0, 0.0, 29.787]], "symbols": ["Ga", "Ga", "S", "S", "Ga", "Ga", "S", "S", "Ga", "Ga", "S", "S", "Ga", "Ga", "S", "S", "Ga", "Ga", "S", "S", "Ga", "Ga", "S", "S", "Ga", "Ga", "S", "S", "O", "O", "O", "O", "O", "O", "O", "O", "O", "O", "O", "O", "Ir", "Ir", "Ir", "Ir", "Ir", "Ir", "Ir", "Ir", "O", "O", "O", "O", "O", "O", "O", "O", "O", "O", "O", "O", "O", "O", "O", "O", "Ir", "Ir", "Ir", "Ir", "Ir", "Ir", "Ir", "Ir", "O", "O", "O", "O", "O", "O", "O", "O", "O", "O", "O", "O", "O", "O", "O", "O", "Ir", "Ir", "Ir", "Ir", "Ir", "Ir", "Ir", "Ir", "O", "O", "O", "O"], "positions_A": [[-17.432, 2.568, 21.586], [-17.442, 2.576, 19.146], [-17.463, 4.637, 22.655], [-17.434, 4.642, 18.099], [-13.923, 2.57, 21.589], [-13.913, 2.578, 19.15], [-13.89, 4.637, 22.659], [-13.918, 4.642, 18.095], [-15.676, 5.702, 21.614], [-15.676, 5.69, 19.178], [-15.678, 7.741, 22.721], [-15.675, 7.728, 18.005], [-10.279, 2.597, 21.618], [-10.279, 2.597, 19.183], [-10.318, 4.644, 22.715], [-10.292, 4.636, 18.042], [-12.088, 5.635, 21.573], [-12.095, 5.647, 19.132], [-12.1, 7.729, 22.608], [-12.077, 7.746, 18.189], [-6.751, 2.541, 21.574], [-6.743, 2.55, 19.133], [-6.737, 4.633, 22.61], [-6.764, 4.648, 18.183], [-8.558, 5.696, 21.619], [-8.557, 5.694, 19.184], [-8.519, 7.742, 22.717], [-8.545, 7.732, 18.037], [-0.002, 0.011, 15.8], [-6.255, 0.01, 15.8], [-0.0, 3.088, 15.799], [-6.257, 3.089, 15.799], [-1.923, 4.646, 14.636], [-8.182, -1.548, 14.652], [-1.923, 1.549, 14.64], [-8.179, 1.549, 14.625], [-10.591, 1.55, 14.652], [-4.334, 4.647, 14.635], [-10.594, -1.547, 14.625], [-4.334, 1.55, 14.641], [-3.129, -0.0, 14.572], [-9.386, 0.001, 14.571], [-3.129, 3.1, 14.572], [-9.386, 3.098, 14.571], [0.0, 4.646, 14.618], [-6.257, -1.548, 14.618], [-0.0, 1.549, 14.61], [-6.257, 1.549, 14.61], [0.0, 0.0, 13.361], [-6.258, 0.0, 13.361], [0.0, 3.097, 13.361], [-6.258, 3.097, 13.361], [-9.387, 3.097, 12.65], [-3.129, 0.0, 12.65], [-9.387, 0.0, 12.65], [-3.129, 3.097, 12.65], [-11.319, 1.548, 11.399], [-5.061, 4.645, 11.399], [-11.319, -1.548, 11.399], [-5.061, 1.548, 11.399], [-7.454, 1.548, 11.399], [-1.197, 4.645, 11.399], [-7.454, -1.548, 11.399], [-1.197, 1.548, 11.399], [0.0, 0.0, 11.4], [-6.258, 0.0, 11.4], [0.0, 3.097, 11.4], [-6.258, 3.097, 11.4], [-9.387, 1.548, 11.4], [-3.129, 4.645, 11.4], [-9.387, -1.548, 11.4], [-3.129, 1.548, 11.4], [-9.387, 3.097, 10.14], [-3.129, 0.0, 10.14], [-9.387, 0.0, 10.14], [-3.129, 3.097, 10.14], [-6.258, 3.097, 9.452], [-12.516, 3.097, 9.452], [-6.258, 0.0, 9.452], [-12.516, 0.0, 9.452], [-8.19, 1.548, 8.14], [-1.932, 4.645, 8.14], [-8.19, -1.548, 8.14], [-1.932, 1.548, 8.14], [-4.326, 1.548, 8.14], [-10.584, 1.548, 8.14], [-4.326, 4.645, 8.14], [-10.584, -1.548, 8.14], [-9.387, 3.097, 8.21], [-3.129, 0.0, 8.21], [-9.387, 0.0, 8.21], [-3.129, 3.097, 8.21], [-6.258, 1.548, 8.21], [-12.516, 1.548, 8.21], [-6.258, 4.645, 8.21], [-12.516, -1.548, 8.21], [-6.258, 3.097, 7.023], [-12.516, 3.097, 7.023], [-6.258, 0.0, 7.023], [-12.516, 0.0, 7.023]]}}, {"contact_thickness": "12 planes", "contact_strains": [-0.0105, -0.0199], "area_A2": 77.52, "weight": 0.5, "values": {"electron_barrier_eV": 2.098, "hole_barrier_eV": 1.177, "work_function_of_slab_underside_eV": 5.971, "vacuum_level_change_on_adding_sheet_eV": -0.346, "rigid_work_of_separation_J_per_m2": 0.405, "spacing_between_outer_planes_A": 2.29}, "largest_force_eV_per_A": 0.012, "structure_from_learned_potential": {"cell_A": [[0.0, 6.194, 0.0], [-12.516, -3.097, 0.0], [0.0, 0.0, 32.998]], "symbols": ["Ga", "Ga", "S", "S", "Ga", "Ga", "S", "S", "Ga", "Ga", "S", "S", "Ga", "Ga", "S", "S", "Ga", "Ga", "S", "S", "Ga", "Ga", "S", "S", "Ga", "Ga", "S", "S", "O", "O", "O", "O", "O", "O", "O", "O", "O", "O", "O", "O", "Ir", "Ir", "Ir", "Ir", "Ir", "Ir", "Ir", "Ir", "O", "O", "O", "O", "O", "O", "O", "O", "O", "O", "O", "O", "O", "O", "O", "O", "Ir", "Ir", "Ir", "Ir", "Ir", "Ir", "Ir", "Ir", "O", "O", "O", "O", "O", "O", "O", "O", "O", "O", "O", "O", "O", "O", "O", "O", "Ir", "Ir", "Ir", "Ir", "Ir", "Ir", "Ir", "Ir", "O", "O", "O", "O", "O", "O", "O", "O", "Ir", "Ir", "Ir", "Ir", "Ir", "Ir", "Ir", "Ir", "O", "O", "O", "O", "O", "O", "O", "O", "O", "O", "O", "O"], "positions_A": [[-18.836, 2.55, 24.867], [-18.836, 2.568, 22.422], [-18.834, 4.64, 25.919], [-18.84, 4.654, 21.446], [-15.272, 2.598, 24.889], [-15.271, 2.595, 22.439], [-15.259, 4.646, 25.994], [-15.267, 4.649, 21.313], [-17.021, 5.682, 24.882], [-17.033, 5.694, 22.437], [-17.046, 7.742, 25.973], [-17.038, 7.747, 21.343], [-11.667, 2.562, 24.87], [-11.681, 2.578, 22.426], [-11.682, 4.643, 25.935], [-11.666, 4.652, 21.41], [-13.489, 5.661, 24.868], [-13.478, 5.678, 22.423], [-13.476, 7.739, 25.937], [-13.489, 7.749, 21.398], [-8.132, 2.589, 24.89], [-8.125, 2.598, 22.445], [-8.107, 4.647, 25.983], [-8.121, 4.648, 21.346], [-9.879, 5.694, 24.895], [-9.884, 5.691, 22.447], [-9.897, 7.744, 25.998], [-9.889, 7.745, 21.326], [-0.008, 0.0, 18.981], [-6.273, -0.009, 18.98], [-0.02, 3.097, 18.981], [-6.271, 3.106, 18.98], [-1.938, 4.646, 17.837], [-8.194, -1.549, 17.82], [-1.934, 1.548, 17.811], [-8.195, 1.549, 17.828], [-10.595, 1.548, 17.824], [-4.336, 4.644, 17.835], [-10.592, -1.548, 17.846], [-4.335, 1.548, 17.837], [-3.136, 0.001, 17.724], [-9.394, 0.002, 17.724], [-3.136, 3.097, 17.726], [-9.394, 3.098, 17.725], [-0.007, 4.646, 17.796], [-6.264, -1.548, 17.792], [-0.004, 1.549, 17.796], [-6.264, 1.549, 17.799], [0.0, 0.0, 16.526], [-6.258, 0.0, 16.526], [0.0, 3.097, 16.526], [-6.258, 3.097, 16.526], [-9.387, 3.097, 15.794], [-3.129, 0.0, 15.794], [-9.387, 0.0, 15.794], [-3.129, 3.097, 15.794], [-11.319, 1.548, 14.574], [-5.061, 4.645, 14.574], [-11.319, -1.548, 14.574], [-5.061, 1.548, 14.574], [-7.454, 1.548, 14.574], [-1.197, 4.645, 14.574], [-7.454, -1.548, 14.574], [-1.197, 1.548, 14.574], [0.0, 0.0, 14.573], [-6.258, 0.0, 14.573], [0.0, 3.097, 14.573], [-6.258, 3.097, 14.573], [-9.387, 1.548, 14.573], [-3.129, 4.645, 14.573], [-9.387, -1.548, 14.573], [-3.129, 1.548, 14.573], [-9.387, 3.097, 13.316], [-3.129, 0.0, 13.316], [-9.387, 0.0, 13.316], [-3.129, 3.097, 13.316], [-6.258, 3.097, 12.618], [-12.516, 3.097, 12.618], [-6.258, 0.0, 12.618], [-12.516, 0.0, 12.618], [-8.19, 1.548, 11.358], [-1.932, 4.645, 11.358], [-8.19, -1.548, 11.358], [-1.932, 1.548, 11.358], [-4.326, 1.548, 11.358], [-10.584, 1.548, 11.358], [-4.326, 4.645, 11.358], [-10.584, -1.548, 11.358], [-9.387, 3.097, 11.361], [-3.129, 0.0, 11.361], [-9.387, 0.0, 11.361], [-3.129, 3.097, 11.361], [-6.258, 1.548, 11.361], [-12.516, 1.548, 11.361], [-6.258, 4.645, 11.361], [-12.516, -1.548, 11.361], [-6.258, 3.097, 10.126], [-12.516, 3.097, 10.126], [-6.258, 0.0, 10.126], [-12.516, 0.0, 10.126], [-3.129, 3.097, 9.428], [-9.387, 3.097, 9.428], [-3.129, 0.0, 9.428], [-9.387, 0.0, 9.428], [-6.258, 3.097, 8.173], [-12.516, 3.097, 8.173], [-6.258, 0.0, 8.173], [-12.516, 0.0, 8.173], [-3.129, 1.548, 8.173], [-9.387, 1.548, 8.173], [-3.129, 4.645, 8.173], [-9.387, -1.548, 8.173], [-5.061, 1.548, 8.081], [-11.319, 1.548, 8.081], [-5.061, 4.645, 8.081], [-11.319, -1.548, 8.081], [-1.197, 1.548, 8.081], [-7.454, 1.548, 8.081], [-1.197, 4.645, 8.081], [-7.454, -1.548, 8.081], [-3.129, 3.097, 7.0], [-9.387, 3.097, 7.0], [-3.129, 0.0, 7.0], [-9.387, 0.0, 7.0]]}, "structure_after_dft": {"cell_A": [[0.0, 6.194, 0.0], [-12.516, -3.097, 0.0], [0.0, 0.0, 32.998]], "symbols": ["Ga", "Ga", "S", "S", "Ga", "Ga", "S", "S", "Ga", "Ga", "S", "S", "Ga", "Ga", "S", "S", "Ga", "Ga", "S", "S", "Ga", "Ga", "S", "S", "Ga", "Ga", "S", "S", "O", "O", "O", "O", "O", "O", "O", "O", "O", "O", "O", "O", "Ir", "Ir", "Ir", "Ir", "Ir", "Ir", "Ir", "Ir", "O", "O", "O", "O", "O", "O", "O", "O", "O", "O", "O", "O", "O", "O", "O", "O", "Ir", "Ir", "Ir", "Ir", "Ir", "Ir", "Ir", "Ir", "O", "O", "O", "O", "O", "O", "O", "O", "O", "O", "O", "O", "O", "O", "O", "O", "Ir", "Ir", "Ir", "Ir", "Ir", "Ir", "Ir", "Ir", "O", "O", "O", "O", "O", "O", "O", "O", "Ir", "Ir", "Ir", "Ir", "Ir", "Ir", "Ir", "Ir", "O", "O", "O", "O", "O", "O", "O", "O", "O", "O", "O", "O"], "positions_A": [[-18.832, 2.532, 24.764], [-18.831, 2.543, 22.323], [-18.83, 4.63, 25.791], [-18.834, 4.646, 21.394], [-15.272, 2.6, 24.806], [-15.274, 2.591, 22.37], [-15.249, 4.642, 25.909], [-15.266, 4.629, 21.202], [-17.005, 5.678, 24.791], [-17.012, 5.684, 22.355], [-17.044, 7.734, 25.877], [-17.018, 7.733, 21.255], [-11.656, 2.547, 24.76], [-11.667, 2.556, 22.319], [-11.678, 4.63, 25.811], [-11.642, 4.643, 21.334], [-13.492, 5.648, 24.763], [-13.48, 5.657, 22.322], [-13.468, 7.727, 25.817], [-13.502, 7.739, 21.322], [-8.14, 2.586, 24.797], [-8.134, 2.59, 22.361], [-8.1, 4.639, 25.887], [-8.125, 4.635, 21.247], [-9.868, 5.696, 24.808], [-9.865, 5.688, 22.372], [-9.897, 7.738, 25.908], [-9.874, 7.726, 21.209], [-0.0, -0.001, 18.99], [-6.258, -0.013, 18.99], [-0.001, 3.099, 18.99], [-6.258, 3.111, 18.992], [-1.924, 4.647, 17.831], [-8.18, -1.547, 17.812], [-1.922, 1.55, 17.81], [-8.182, 1.55, 17.829], [-10.594, 1.549, 17.809], [-4.336, 4.646, 17.814], [-10.592, -1.548, 17.833], [-4.335, 1.549, 17.827], [-3.129, 0.003, 17.756], [-9.387, 0.002, 17.756], [-3.129, 3.097, 17.756], [-9.387, 3.097, 17.756], [-0.001, 4.646, 17.801], [-6.258, -1.548, 17.797], [0.0, 1.549, 17.802], [-6.258, 1.549, 17.808], [0.0, 0.0, 16.551], [-6.258, 0.0, 16.551], [0.0, 3.097, 16.551], [-6.258, 3.097, 16.551], [-9.387, 3.097, 15.833], [-3.129, 0.0, 15.833], [-9.387, 0.0, 15.833], [-3.129, 3.097, 15.833], [-11.319, 1.548, 14.603], [-5.061, 4.645, 14.603], [-11.319, -1.548, 14.603], [-5.061, 1.548, 14.603], [-7.454, 1.548, 14.603], [-1.197, 4.645, 14.603], [-7.454, -1.548, 14.603], [-1.197, 1.548, 14.603], [0.0, 0.0, 14.6], [-6.258, 0.0, 14.6], [0.0, 3.097, 14.6], [-6.258, 3.097, 14.6], [-9.387, 1.548, 14.6], [-3.129, 4.645, 14.6], [-9.387, -1.548, 14.6], [-3.129, 1.548, 14.6], [-9.387, 3.097, 13.352], [-3.129, 0.0, 13.352], [-9.387, 0.0, 13.352], [-3.129, 3.097, 13.352], [-6.258, 3.097, 12.639], [-12.516, 3.097, 12.639], [-6.258, 0.0, 12.639], [-12.516, 0.0, 12.639], [-8.19, 1.548, 11.385], [-1.932, 4.645, 11.385], [-8.19, -1.548, 11.385], [-1.932, 1.548, 11.385], [-4.326, 1.548, 11.385], [-10.584, 1.548, 11.385], [-4.326, 4.645, 11.385], [-10.584, -1.548, 11.385], [-9.387, 3.097, 11.389], [-3.129, 0.0, 11.389], [-9.387, 0.0, 11.389], [-3.129, 3.097, 11.389], [-6.258, 1.548, 11.389], [-12.516, 1.548, 11.389], [-6.258, 4.645, 11.389], [-12.516, -1.548, 11.389], [-6.258, 3.097, 10.144], [-12.516, 3.097, 10.144], [-6.258, 0.0, 10.144], [-12.516, 0.0, 10.144], [-3.129, 3.097, 9.45], [-9.387, 3.097, 9.45], [-3.129, 0.0, 9.45], [-9.387, 0.0, 9.45], [-6.258, 3.097, 8.211], [-12.516, 3.097, 8.211], [-6.258, 0.0, 8.211], [-12.516, 0.0, 8.211], [-3.129, 1.548, 8.211], [-9.387, 1.548, 8.211], [-3.129, 4.645, 8.211], [-9.387, -1.548, 8.211], [-5.061, 1.548, 8.145], [-11.319, 1.548, 8.145], [-5.061, 4.645, 8.145], [-11.319, -1.548, 8.145], [-1.197, 1.548, 8.145], [-7.454, 1.548, 8.145], [-1.197, 4.645, 8.145], [-7.454, -1.548, 8.145], [-3.129, 3.097, 7.021], [-9.387, 3.097, 7.021], [-3.129, 0.0, 7.021], [-9.387, 0.0, 7.021]]}}], "run_times": ["starting structure from the learned potential PET-MAD, 2 runs (100 to 124 atoms): 142 to 165 s each on 16 vCPUs (AMD EPYC).", "r²SCAN+rVV10 relaxation in our DFT code, 2 runs (100 to 124 atoms): 179 to 440 s each on 60 vCPUs (AMD EPYC).", "r²SCAN+rVV10 single point in our DFT code, 2 runs (100 to 124 atoms): 122 to 137 s each on 60 vCPUs (AMD EPYC).", "r²SCAN+rVV10 single points on the whole and its two parts in our DFT code, 2 runs (100 to 124 atoms): 149 to 274 s each on 60 vCPUs (AMD EPYC, Intel Xeon)."]}